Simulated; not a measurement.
{"material": "amorphous Sm₀.₇Nb₀.₃O₁.₈ on 4H-SiC", "family": "amorphous insulators on GaN and silicon carbide", "design": {"channel": "4H-SiC", "host": "Sm", "guest": "Nb", "share": 0.3, "nitrogen": 0}, "what": "one cell of amorphous Sm₀.₇Nb₀.₃O₁.₈", "formula": "Nb10Sm24O61", "method": "Quenched from the melt with the learned potential PET-MAD, which also gave the vibrations, and relaxed with its cell in r²SCAN (our DFT code). The gap with vibrations is from one snapshot, so its difference from the gap at rest is noisy. A gap is at Γ. It passes over one filled level for every 20 anions, and up to as many empty ones that are spread over fewer than ten atoms. The optical permittivity is from r²SCAN in VASP.", "check_against_measurements": {"summary": "Barriers for holes were compared with 18 photoemission values from three groups, mostly of simple oxides on GaN. A change of insulator within one group's values was 0.63 eV off, against 1.03 eV for predicting no change, but among the metal oxides alone it was hardly better than predicting no change. Barriers for electrons failed the same check (1.6 eV off, no better than no change), and oxynitrides, the interface's own dipole and the other properties are unchecked.", "properties": {"barrier for holes": {"bar": "missed, with an error in a change of 0.63 eV, where 0.5 was allowed and predicting no change gives 1.03", "least_change_taken_as_resolved": "0.65 eV"}}, "failed": {"barrier for electrons": "an error in a change of 1.63 eV, against a bar of 0.50 and 1.60 for predicting no change"}}, "known_limit": "Against 12 measured cases on GaN and SiC, ten of this method's conduction edges were within about 0.8 eV, as often high as low. MgO's was about 3 eV too low, and that of an oxide of Al and Ti 1.5 eV too high. So a change in the barrier for electrons between insulators was no better than predicting none. Where our DFT code holds a lanthanide's 4f shell in the core, it uses pslibrary's PAW files with an added f projector. That projector was set by agreement with VASP, so a repeat in VASP isn't wholly independent.", "caveats": ["The learned potential treated Sm as Y. DFT has Sm with its 4f shell in the core, so the edges leave out any 4f levels.", "By our own rule, a cell is partly crystallised if its cations' strongest Bragg peak is over half a perfect crystal's. Glassy ones have 0.15 to 0.4 of it, and some lie between.", "The hybrid's gaps of these glasses can miss those of real films by about 2 eV either way. Silica's is 9.9 eV against a measured 8.9 (Afanas'ev and Stesmans, 2000), and MgO's barriers on GaN are 2.3 eV for holes and 0.1 for electrons, against a measured 1.2 and 2.8 (Supardan and colleagues, 2019)."], "quench_ps": 14.1, "partly_crystallised": false, "density_g_cm3": 6.383, "optical_permittivity_zz": 4.076, "gap_ev": {"r2scan": 4.05, "hse06": 5.08, "dielectric_dependent_pbe0": 5.795, "dielectric_dependent_pbe0_with_vibrations": 5.519}, "cations": {"Nb": {"anions_around": 5.7, "median_bond_angstrom": 1.96}, "Sm": {"anions_around": 6.792, "median_bond_angstrom": 2.374}}, "largest_force_left_ev_angstrom": 0.033, "structure_from_learned_potential": {"lattice_angstrom": [[11.096, 0.0, 0.0], [0.0, 11.096, 0.0], [0.0, 0.0, 11.096]], "sites_fractional": [["Sm", 0.8549, 0.0688, 0.1655], ["Nb", 0.9801, 0.3515, 0.164], ["O", 0.9174, 0.4532, 0.0222], ["Nb", 0.7004, 0.5346, 0.5923], ["O", 0.2021, 0.8288, 0.0617], ["O", 0.5224, 0.0181, 0.2613], ["O", 0.4081, 0.3835, 0.6521], ["Sm", 0.7289, 0.3251, 0.3827], ["O", 0.9343, 0.9489, 0.3201], ["Sm", 0.2485, 0.5488, 0.5793], ["O", 0.6132, 0.0974, 0.8015], ["O", 0.8282, 0.2583, 0.092], ["Nb", 0.4939, 0.6204, 0.1028], ["O", 0.6621, 0.8381, 0.4061], ["O", 0.8646, 0.1494, 0.8059], ["O", 0.2055, 0.066, 0.9396], ["O", 0.7478, 0.8856, 0.1818], ["O", 0.5337, 0.7345, 0.9846], ["O", 0.8044, 0.6997, 0.9824], ["O", 0.7978, 0.6505, 0.6873], ["Nb", 0.2648, 0.9127, 0.9287], ["O", 0.3616, 0.5367, 0.4092], ["Sm", 0.7762, 0.5639, 0.1219], ["O", 0.8906, 0.7571, 0.4806], ["Sm", 0.5728, 0.2758, 0.7228], ["O", 0.047, 0.9516, 0.6234], ["Sm", 0.2378, 0.4992, 0.2494], ["O", 0.8713, 0.6873, 0.2458], ["O", 0.3922, 0.1523, 0.4205], ["O", 0.6259, 0.856, 0.7977], ["Nb", 0.4173, 0.1519, 0.2458], ["Sm", 0.5014, 0.6922, 0.3954], ["Sm", 0.0938, 0.4621, 0.9006], ["Sm", 0.2232, 0.2241, 0.0591], ["O", 0.6127, 0.5145, 0.0161], ["O", 0.4309, 0.199, 0.0765], ["O", 0.9914, 0.1824, 0.485], ["Sm", 0.7266, 0.8288, 0.614], ["O", 0.1325, 0.1925, 0.7028], ["O", 0.144, 0.9916, 0.4151], ["O", 0.2194, 0.3289, 0.5191], ["Sm", 0.6688, 0.6509, 0.8589], ["Sm", 0.0095, 0.7288, 0.68], ["Sm", 0.9759, 0.5807, 0.3814], ["O", 0.5973, 0.6781, 0.5751], ["O", 0.6785, 0.0664, 0.0464], ["O", 0.6059, 0.6095, 0.2347], ["Sm", 0.2549, 0.9039, 0.5694], ["O", 0.3356, 0.9141, 0.7519], ["O", 0.0451, 0.6421, 0.8561], ["O", 0.2744, 0.3171, 0.8891], ["O", 0.8503, 0.4349, 0.2581], ["O", 0.759, 0.1409, 0.327], ["Sm", 0.4361, 0.3499, 0.45], ["Sm", 0.0213, 0.358, 0.6046], ["O", 0.271, 0.0671, 0.2102], ["O", 0.6145, 0.2382, 0.5348], ["O", 0.1235, 0.8703, 0.8388], ["O", 0.5379, 0.9551, 0.6003], ["O", 0.1996, 0.7306, 0.6218], ["O", 0.6054, 0.4756, 0.4575], ["Nb", 0.2781, 0.2803, 0.7252], ["Sm", 0.5605, 0.9086, 0.1034], ["Sm", 0.1702, 0.1975, 0.3734], ["Sm", 0.0405, 0.0543, 0.8184], ["O", 0.4009, 0.1532, 0.7291], ["O", 0.6956, 0.3068, 0.8936], ["O", 0.1393, 0.6683, 0.2973], ["O", 0.4303, 0.7631, 0.2002], ["O", 0.1741, 0.4353, 0.7232], ["O", 0.3518, 0.8198, 0.4256], ["O", 0.0532, 0.5499, 0.5553], ["O", 0.1331, 0.41, 0.0958], ["O", 0.8342, 0.4401, 0.5235], ["Sm", 0.9836, 0.7885, 0.968], ["Nb", 0.8681, 0.2924, 0.9019], ["Nb", 0.4984, 0.9787, 0.7626], ["Sm", 0.6188, 0.2552, 0.0679], ["O", 0.2998, 0.3033, 0.2606], ["O", 0.9324, 0.9822, 0.9948], ["O", 0.0652, 0.4059, 0.3168], ["O", 0.9298, 0.3955, 0.7838], ["O", 0.0383, 0.1935, 0.2009], ["O", 0.4375, 0.9524, 0.9473], ["Sm", 0.2397, 0.8444, 0.2672], ["Nb", 0.8138, 0.8242, 0.3267], ["O", 0.8065, 0.9973, 0.5329], ["Nb", 0.972, 0.0164, 0.487], ["O", 0.3535, 0.5353, 0.0932], ["Sm", 0.6162, 0.0574, 0.4396], ["Sm", 0.7655, 0.9901, 0.8788], ["O", 0.6368, 0.4734, 0.731], ["O", 0.8827, 0.8644, 0.7795], ["O", 0.5546, 0.282, 0.2727], ["O", 0.0309, 0.2478, 0.9563]]}, "structure_after_r2scan": {"lattice_angstrom": [[11.159, 0.023, 0.001], [0.023, 11.187, -0.227], [0.001, -0.227, 11.494]], "sites_fractional": [["Sm", 0.8589, 0.0665, 0.1691], ["Nb", 0.979, 0.3536, 0.1624], ["O", 0.9183, 0.4521, 0.0239], ["Nb", 0.7009, 0.538, 0.5901], ["O", 0.2027, 0.8313, 0.0569], ["O", 0.5094, 0.0093, 0.2554], ["O", 0.411, 0.3773, 0.6583], ["Sm", 0.7327, 0.3247, 0.3774], ["O", 0.9457, 0.945, 0.3204], ["Sm", 0.2579, 0.5535, 0.5897], ["O", 0.5918, 0.1065, 0.8391], ["O", 0.8292, 0.259, 0.0896], ["Nb", 0.485, 0.6131, 0.0935], ["O", 0.6592, 0.8377, 0.4079], ["O", 0.8561, 0.1497, 0.8128], ["O", 0.204, 0.0602, 0.9378], ["O", 0.7488, 0.8849, 0.1953], ["O", 0.5123, 0.7265, 0.9788], ["O", 0.7972, 0.7135, 0.9832], ["O", 0.7971, 0.6512, 0.6848], ["Nb", 0.2653, 0.9093, 0.9272], ["O", 0.3591, 0.5372, 0.4158], ["Sm", 0.7736, 0.5703, 0.1191], ["O", 0.8868, 0.7557, 0.4809], ["Sm", 0.5786, 0.2727, 0.7209], ["O", 0.052, 0.9562, 0.618], ["Sm", 0.2412, 0.5029, 0.2515], ["O", 0.8643, 0.6917, 0.2549], ["O", 0.3971, 0.1471, 0.4145], ["O", 0.6174, 0.859, 0.8015], ["Nb", 0.4173, 0.1515, 0.243], ["Sm", 0.5061, 0.6846, 0.3916], ["Sm", 0.1002, 0.4613, 0.9044], ["Sm", 0.2227, 0.2215, 0.0587], ["O", 0.61, 0.5199, 0.006], ["O", 0.4266, 0.1906, 0.0794], ["O", 0.9888, 0.1816, 0.4844], ["Sm", 0.7274, 0.8346, 0.6147], ["O", 0.1342, 0.1929, 0.7013], ["O", 0.1486, 0.9945, 0.4153], ["O", 0.2225, 0.3274, 0.5219], ["Sm", 0.662, 0.651, 0.8557], ["Sm", 0.0136, 0.7346, 0.6855], ["Sm", 0.9742, 0.5829, 0.3851], ["O", 0.597, 0.6784, 0.5759], ["O", 0.6808, 0.0588, 0.0579], ["O", 0.5956, 0.599, 0.2229], ["Sm", 0.2655, 0.9168, 0.5698], ["O", 0.3389, 0.9101, 0.7592], ["O", 0.0423, 0.6413, 0.8578], ["O", 0.2771, 0.3112, 0.8851], ["O", 0.8531, 0.4394, 0.254], ["O", 0.7564, 0.1344, 0.3278], ["Sm", 0.4361, 0.3472, 0.454], ["Sm", 0.0219, 0.3607, 0.6069], ["O", 0.2649, 0.0738, 0.2101], ["O", 0.6175, 0.241, 0.5317], ["O", 0.122, 0.863, 0.8391], ["O", 0.5479, 0.9716, 0.6159], ["O", 0.2063, 0.7419, 0.619], ["O", 0.6072, 0.4797, 0.4538], ["Nb", 0.279, 0.2785, 0.7251], ["Sm", 0.5632, 0.8969, 0.1026], ["Sm", 0.1675, 0.2019, 0.3676], ["Sm", 0.0382, 0.0519, 0.8132], ["O", 0.3966, 0.147, 0.7213], ["O", 0.7007, 0.3175, 0.8936], ["O", 0.1359, 0.6744, 0.2936], ["O", 0.4237, 0.7505, 0.1968], ["O", 0.1792, 0.4349, 0.726], ["O", 0.3604, 0.8269, 0.4233], ["O", 0.0604, 0.553, 0.5588], ["O", 0.1302, 0.4095, 0.0992], ["O", 0.8365, 0.4469, 0.5201], ["Sm", 0.996, 0.7865, 0.9851], ["Nb", 0.8703, 0.2964, 0.9049], ["Nb", 0.4948, 0.9835, 0.7725], ["Sm", 0.6157, 0.2463, 0.0561], ["O", 0.3072, 0.3051, 0.2664], ["O", 0.9348, 0.9781, 0.9922], ["O", 0.0676, 0.4036, 0.3138], ["O", 0.9332, 0.3917, 0.7896], ["O", 0.0354, 0.1973, 0.1953], ["O", 0.4322, 0.9517, 0.952], ["Sm", 0.2421, 0.85, 0.2682], ["Nb", 0.8154, 0.832, 0.3371], ["O", 0.8144, 0.9885, 0.5107], ["Nb", 0.9808, 0.016, 0.4843], ["O", 0.3506, 0.5206, 0.0847], ["Sm", 0.6059, 0.0542, 0.4338], ["Sm", 0.7635, 0.9876, 0.8846], ["O", 0.6381, 0.4734, 0.7207], ["O", 0.8785, 0.8798, 0.76], ["O", 0.5556, 0.2707, 0.2695], ["O", 0.031, 0.246, 0.9532]]}, "run_times": ["r²SCAN and HSE06 on the channel's crystal in our DFT code (8 atoms): 8 s on 16 vCPUs (Intel Xeon).", "melt, quench and vibrations of the glass with PET-MAD, 6 runs (95 atoms): 2,011 to 2,158 s each on 4 vCPUs (AMD EPYC).", "r²SCAN relaxation of the glass in our DFT code, 6 runs (95 atoms): 299 to 763 s each on 16 vCPUs (Intel Xeon).", "levels of the glass in our DFT code, once with HSE06 and twice with dielectric-dependent PBE0, 6 runs (95 atoms): 316 to 429 s each on 16 vCPUs (Intel Xeon).", "melt and quench of the insulator on the channel with PET-MAD, 10 runs (264 atoms): 1,079 to 1,753 s each on 16 vCPUs (AMD EPYC, Intel Xeon).", "r²SCAN relaxation of the stack in our DFT code, 10 runs (360 atoms): 222 to 527 s each on 16 vCPUs (Intel Xeon)."]}